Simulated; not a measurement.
{"formula": "TiWMnFe", "space_group": "F-43m", "property": "Bader charges", "method": {"name": "r²SCAN, with Bader's analysis of the density", "program": "our DFT code", "known_error": "In our tests on over 100 crystals, our DFT code's and VASP's mean charges of an element differed by 0.01 e in the median, and by about 0.3 e at most, in perchlorates, where our DFT code's match a calculation with all the electrons."}, "notes": ["A Bader charge is not an oxidation state: in a salt it's usually smaller, and in an alloy it also counts how the atoms share the space.", "Our own script averages the atoms' charges, and gives any maximum of the density on a bond between two like atoms of a non-metal or metalloid to those atoms.", "Electrons between the atoms, as in an electride, count as an atom's unless the density has a maximum there.", "The values leave out spin–orbit coupling.", "The remaining notes are on the crystal's structure and ground state.", "r²SCAN puts the magnetic metals Cr, Fe and Co too low in energy beside many of their compounds, so one that has been made can seem unstable, most of all where that element is among its competing phases.", "r²SCAN can give a metal moments that are too large, or that the real one lacks, and can choose the wrong order."], "structure": {"cell": {"a": 5.946}, "sites": [["Ti", "4a", 0, 0, 0], ["W", "4b", 0.5, 0.5, 0.5], ["Mn", "4c", 0.25, 0.25, 0.25], ["Fe", "4d", 0.75, 0.75, 0.75]], "relaxed_in": "r²SCAN", "starting_structure": "a calculated one from the Alexandria database"}, "values": {"mean_charges_e": {"Ti": 1.35, "W": -0.21, "Mn": -0.53, "Fe": -0.6}, "mean_basin_volumes_Å3": {"Ti": 9.1, "W": 17.2, "Mn": 13.2, "Fe": 13.1}}, "ground_state": {"method": "r²SCAN", "program": "our DFT code", "energy_above_hull_meV_per_atom": 124, "magnetic_order": "antiferromagnetic"}, "run_times": {"this_property": ["Our DFT code, r²SCAN single point with Bader charges (8 atoms, 2,048 k-points, spin-polarised): 1.9 min on 16 vCPUs (Intel Xeon)."]}}